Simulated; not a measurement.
{"property": "migration barrier of a dopant or an impurity", "host": "TiC", "host_structure": "rock-salt", "guest": "H", "defect": "interstitial H", "definition": "The highest point of the lowest path that was found on which the guest can travel without end in at least one direction, counted from the defect's lowest form (a form is a relaxed local minimum). As for diffusion in equilibrium, the path needn't pass through that form, though a guest that starts there has to get out of it first. The guest may take a host atom's site while that atom stays beside it (within 3.3 Å for the lowest form, unless the path has a lower one, and about 4.7 Å on the way). It leaves out the energy to form the defect, and any trapping at others.", "method": "Plane-wave PAW DFT in our DFT code, on the host's r²SCAN lattice, with the supercell fixed and all atoms free. Forms were relaxed from many starts and joined by climbing-image elastic bands, in r²SCAN at 420 eV, in 128 sites with 2×2×2 k-points. In all it took 15 relaxations and 13 bands in r²SCAN. r²SCAN's barrier is from single points on the deciding structures, at 520 eV with 4×4×4 k-points. It has no spin polarisation. There is no zero-point, thermal, spin–orbit or added dispersion term.", "known_errors": "r²SCAN missed 13 measured barriers of H, C, N and O in elemental metals by 0.18 eV on average (at worst 0.60 too high). No compound was checked. The search can miss a lower form or path. A second one, with other random starts and twice the effort, moved 3 of 97 barriers by over 0.1 eV. VASP, on the same structures, came within 0.02 eV of 18 r²SCAN barriers of closed-shell defects in hosts with a gap, on average, and 0.11 at worst.", "migration_barrier_eV": {"r2SCAN": 0.58}, "r2SCAN_barrier_is_for_travel": "in all three dimensions", "directions": {"about": "These are r²SCAN's as relaxed, and those by extent count from form A. Directions and planes are in the conventional cell, and stand for their equivalents, which together may span more dimensions than one path does. All but the lowest had a lighter search, and so are upper bounds.", "r2SCAN_barriers_by_extent_of_travel_eV": {"in all three dimensions": 0.58}}, "path": {"about": "Structures and energies here are r²SCAN's as relaxed, before the final single points, and energies count from form A. A letter stands for all of a form's copies by symmetry, and a hop may be taken either way. Up to five of the lowest forms are listed, with those on the path. Other atoms than those named may lie well off their sites.", "forms": {"A": {"r2SCAN_energy_eV": 0.0, "is": "H between the sites. Nearest to the guest are 1 C at 1.14 Å and 3 Ti at 1.86 Å."}, "B": {"r2SCAN_energy_eV": 0.58, "is": "H between the sites. Nearest to the guest are 4 C at 1.88 to 1.90 Å and 4 Ti at 1.91 to 1.92 Å."}}, "hops": [{"hop": 1, "between": ["A", "A"], "largest_moves": "H by 1.3 Å", "r2SCAN_energies_along_it_eV": [0.0, 0.44, 0.58, 0.37, 0.0], "is_the_highest": true}, {"hop": 2, "between": ["A", "A"], "largest_moves": "H by 1.2 Å", "r2SCAN_energies_along_it_eV": [0.0, 0.15, 0.27, 0.14, 0.0]}], "a_sequence_of_hops_that_repeats": [1, 2], "at_the_highest_saddle": "Nearest to the guest are 4 C at 1.82 to 1.92 Å and 4 Ti at 1.90 to 1.97 Å."}, "r2SCAN_as_relaxed_by_sites_in_the_supercell_eV": {"128": 0.58}, "structures": {"about": "The cells are the host's r²SCAN ones. The atoms are those within 4.5 Å of the guest, in Å from it, as r²SCAN relaxed them. The saddle needn't lie beside the lowest form.", "space_group": "Fm-3m (225)", "conventional_cell_ang": [[4.328, 0.0, 0.0], [0.0, 4.328, 0.0], [0.0, 0.0, 4.328]], "supercell_ang": [[0.0, 8.655, 8.655], [8.655, 0.0, 8.655], [8.655, 8.655, 0.0]], "lowest_form": ["H 0.00 0.00 0.00", "C 0.66 -0.66 0.66", "Ti 0.66 1.61 0.66", "Ti -1.61 -0.66 0.66", "Ti 0.66 -0.66 -1.61", "C 0.63 1.54 -1.54", "C -1.54 1.54 0.63", "C -1.54 -0.63 -1.54", "Ti -1.53 1.53 -1.53", "Ti 2.81 -0.62 0.62", "Ti 0.62 -2.81 0.62", "Ti 0.62 -0.62 2.81", "C 2.79 1.54 0.63", "C 2.79 -0.63 -1.54", "C 0.63 1.54 2.80", "C 0.63 -2.80 -1.54", "C -1.54 -0.63 2.79", "C -1.54 -2.80 0.63", "Ti 2.79 1.54 -1.54", "Ti -1.54 1.54 2.79", "Ti -1.54 -2.79 -1.54", "C 0.63 3.71 0.63", "C 0.63 -0.63 -3.71", "C -3.71 -0.63 0.63", "C 2.79 -2.79 0.63", "C 2.79 -0.63 2.79", "C 0.62 -2.79 2.79", "Ti 0.63 3.70 -1.54", "Ti 0.63 1.54 -3.70", "Ti -1.54 3.70 0.63", "Ti -3.70 1.54 0.63", "Ti -1.54 -0.63 -3.70", "Ti -3.70 -0.63 -1.54", "Ti 2.80 -2.80 -1.54", "Ti 2.80 1.54 2.80", "Ti -1.54 -2.80 2.80", "C -1.54 3.70 -1.54", "C -1.54 1.53 -3.70", "C -3.70 1.53 -1.53"], "highest_saddle": ["H 0.00 0.00 0.00", "C 1.05 1.05 -1.05", "Ti 1.07 1.07 1.15", "Ti 1.07 -1.15 -1.07", "Ti -1.15 1.07 -1.07", "C 1.05 -1.13 1.13", "C -1.13 1.05 1.13", "C -1.13 -1.13 -1.06", "Ti -1.14 -1.14 1.13", "Ti 3.21 1.04 -1.04", "Ti 1.04 3.21 -1.04", "Ti 1.04 1.04 -3.21", "C 3.21 1.05 1.12", "C 1.05 3.21 1.12", "C 3.21 -1.12 -1.05", "C -1.13 3.21 -1.05", "C 1.05 -1.12 -3.21", "C -1.13 1.05 -3.21", "Ti 3.21 -1.12 1.12", "Ti -1.12 3.21 1.12", "Ti -1.12 -1.12 -3.21", "C 1.05 1.05 3.29", "C 1.05 -3.29 -1.05", "C -3.29 1.05 -1.05", "Ti 1.04 -1.12 3.28", "Ti -1.12 1.04 3.28", "Ti 1.04 -3.29 1.12", "Ti -3.29 1.04 1.12", "Ti -1.12 -3.29 -1.05", "Ti -3.29 -1.12 -1.05", "C -1.12 -1.12 3.28", "C -1.12 -3.29 1.12", "C -3.29 -1.12 1.12"]}, "warnings_in_any_run_including_those_set_aside": {"cutoff_below_recommended": "The cutoff of 420 eV is below the recommended 500 eV."}, "run_times": ["a stretch of the search, which is many r²SCAN relaxations and elastic bands, in our DFT code, 2 runs (129 atoms): 1,689 to 6,299 s each on 16 vCPUs (AMD EPYC).", "r²SCAN single point, at the higher cutoff and on the finer mesh, in our DFT code, 2 runs (129 atoms): 323 to 324 s each on 16 vCPUs (AMD EPYC)."]}